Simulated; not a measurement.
{"formula": "NaCuSe", "space_group": "P4/nmm", "property": "Seebeck coefficient against doping and temperature", "of": {"carriers": "holes"}, "method": {"name": "Boltzmann equation at a constant relaxation time, on r²SCAN's bands with spin–orbit coupling", "program": "The DFT code and BoltzTraP2 26.3.1", "known_error": "In our tests on 18 doped crystals with gaps under 1 eV in r²SCAN, it missed 76 measured coefficients by 24 μV/K in the median, and nine in ten by under 100."}, "notes": ["BoltzTraP2 interpolated the bands from 215 k-points that symmetry leaves distinct, and misses further points near the edges by about 1 meV.", "The undoped values hang on the gap, and the coefficient above all on the assumption that electrons and holes have the same relaxation time. At 300 K they hold only for a perfect crystal, since a real one's defects can outnumber so few carriers. At 300 K the coefficient can be tens of μV/K off, since the sums count no state over 18 kT from the Fermi level.", "Each mass is that of one parabolic band with as many holes and the same conductivity or Seebeck coefficient. Those are of the holes alone, and count the undoped crystal's own among them.", "The values without an axis are for grains of all orientations side by side.", "While one sign of carrier conducts, the coefficient depends on how the relaxation time changes with energy, and not on its length. The second set of values has scattering in proportion to the density of states, which in doped crystals missed measurements by more, nearly always falling short, and sometimes had the wrong sign.", "Doping only moves the Fermi level in the static crystal's bands, which is crude at 10²¹ per cm³. Phonon drag and polarons are left out, and whether the crystal can be so doped or so heated isn't calculated.", "The remaining notes are on the crystal's structure and ground state.", "A real form can lie above another if it is made at high pressure or temperature. DFT can also misrank two forms, as r²SCAN puts rutile above anatase, and hcp Co above bcc.", "r²SCAN puts Cu's and Ag's filled d levels too high, so such a compound's gap is typically 0.6 to 1.1 eV too narrow, and can close."], "caution": "Some of these results are doubtful; see the notes after them.", "values": {"net_doping_per_cm3": [1e+18, 1e+19, 1e+20, 1e+21], "seebeck_coefficient_microvolt_per_K": {"300 K": [545, 354, 195, 75], "600 K": [524, 486, 297, 132], "900 K": [-158, 370, 351, 171]}, "seebeck_coefficient_with_scattering_by_density_of_states_microvolt_per_K": {"300 K": [391, 204, 82, 26], "600 K": [-428, 288, 180, 69], "900 K": [-292, -352, 151, 106]}, "seebeck_coefficient_by_axis_microvolt_per_K": {"a": {"300 K": [545, 355, 197, 78], "600 K": [561, 490, 301, 135], "900 K": [-102, 411, 354, 172]}, "c": {"300 K": [543, 349, 174, 21], "600 K": [179, 434, 247, 74], "900 K": [-326, -16, 298, 141]}}, "conductivity_over_relaxation_time_1e18_per_ohm_m_s": {"300 K": [0.034, 0.34, 3.1, 25], "600 K": [0.031, 0.27, 2.6, 22], "900 K": [0.26, 0.28, 2.3, 20]}, "conductivity_over_relaxation_time_by_axis_1e18_per_ohm_m_s": {"a": {"300 K": [0.047, 0.46, 4.2, 35], "600 K": [0.042, 0.38, 3.7, 32], "900 K": [0.3, 0.38, 3.2, 29]}, "c": {"300 K": [0.009, 0.089, 0.82, 4.0], "600 K": [0.009, 0.057, 0.53, 3.1], "900 K": [0.19, 0.082, 0.37, 2.6]}}, "undoped_seebeck_coefficient_microvolt_per_K": {"300 K": -644, "600 K": -318, "900 K": -213}, "undoped_seebeck_coefficient_with_scattering_by_density_of_states_microvolt_per_K": {"300 K": -874, "600 K": -423, "900 K": -270}, "undoped_seebeck_coefficient_by_axis_microvolt_per_K": {"a": {"300 K": -579, "600 K": -273, "900 K": -174}, "c": {"300 K": -842, "600 K": -450, "900 K": -321}}, "undoped_conductivity_over_relaxation_time_1e18_per_ohm_m_s": {"300 K": 5.4e-05, "600 K": 0.03, "900 K": 0.32}, "undoped_conductivity_over_relaxation_time_by_axis_1e18_per_ohm_m_s": {"a": {"300 K": 6.1e-05, "600 K": 0.034, "900 K": 0.35}, "c": {"300 K": 4e-05, "600 K": 0.023, "900 K": 0.25}}, "undoped_carriers_of_each_sign_per_cm3": {"300 K": 220000000000000.0, "600 K": 1.4e+17, "900 K": 1.7e+18}, "fermi_level_below_the_valence_band_top_eV": {"300 K": [-0.08, -0.02, 0.05, 0.18], "600 K": [-0.25, -0.13, -0.01, 0.15], "900 K": [-0.39, -0.27, -0.09, 0.12]}, "conductivity_mass_in_electron_masses": {"300 K": [0.82, 0.84, 0.92, 1.1], "600 K": [1.0, 1.0, 1.1, 1.3], "900 K": [1.2, 1.2, 1.3, 1.4]}, "seebeck_mass_in_electron_masses": {"300 K": [1.5, 1.6, 2.0, 2.6], "600 K": [2.2, 2.2, 2.3, 2.6], "900 K": [2.4, 2.4, 2.4, 2.5]}, "highest_power_factor_over_relaxation_time_1e10_W_per_m_K2_s": {"300 K": 15, "600 K": 39, "900 K": 59}, "doping_at_that_power_factor_per_cm3": {"300 K": 5e+20, "600 K": 8e+20, "900 K": 1e+21}, "seebeck_coefficient_at_that_power_factor_microvolt_per_K": {"300 K": 109, "600 K": 147, "900 K": 171}, "gap_of_these_bands_eV": 0.52}, "structure": {"origin_choice": 2, "cell": {"a": 4.053, "c": 6.826}, "sites": [["Na", "2c", 0.25, 0.25, 0.338], ["Cu", "2a", 0.75, 0.25, 0], ["Se", "2c", 0.25, 0.25, 0.7772]], "relaxed_in": "r²SCAN", "starting_structure": "a measured one from the Crystallography Open Database"}, "ground_state": {"method": "r²SCAN", "program": "dft", "energy_above_hull_meV_per_atom": 41, "magnetic_order": "none"}, "notes_on_the_results": {"notes": ["The undoped crystal's own electrons and holes change the coefficient by 10 μV/K or more up to 10¹⁸ per cm³ at 600 K and up to 10¹⁹ at 900 K, and the second set's often at heavier doping and lower temperature too. Those values, of which some even have their sign reversed, hang on the gap, and on giving electrons and holes the same relaxation time. r²SCAN usually makes a gap too narrow. HSE06 gives these bands a gap of 1.16 eV.", "The bands have a gap of 0.52 eV, against a gap of 0.57 eV without spin–orbit coupling.", "Within 0.3 eV of their top, the valence bands have maxima at Γ (one valley) and at Γ (one valley, 0.09 eV lower).", "The highest power factor is sought among the dopings of 10¹⁷ to 10²¹ per cm³ that give the coefficient the carriers' own sign, and leave the Fermi level within 0.5 eV of the gap. At 900 K it is still rising at one of those limits.", "The remaining notes are on the crystal's structure and ground state.", "Another structure of this formula, one built by analogy with a form of KCuSe, in space group P6_3/mmc, lies 16 meV per atom below the crystal."]}, "run_times": {"this_property": ["r²SCAN+SOC single point with band energies, 3 runs (6 atoms, 150 k-points): from 5 s (bands at 92 k-points) to 10 s (bands at 89 k-points) on 16 vCPUs, summing to 21 s.", "r²SCAN+SOC single point with band energies (6 atoms, 150 k-points, bands at 8 k-points): 16 s on 4 vCPUs (Intel Xeon).", "BoltzTraP2, band interpolation and Boltzmann transport (6 atoms, 5 bands, 215 irreducible k-points): 11 s on 4 vCPUs (AMD EPYC).", "BoltzTraP2, band interpolation and search for valleys (6 atoms, 5 bands, 215 irreducible k-points): 10 s on 4 vCPUs (AMD EPYC).", "Together these used 8.1 vCPU-minutes."]}}